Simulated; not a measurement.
{"formula": "K2Zr(BO3)2", "space_group": "R-3m", "property": "point defect", "of": {"defect": "Ni on Zr's site"}, "method": {"name": "r²SCAN supercell at one k-point, searched from several starting structures in PBEsol, corrected for its size, and set against HSE06's band edges", "program": "VASP 6.6.1, with our DFT code for the band edges and the permittivity, and pydefect 0.10.1 for the correction", "known_error": "Twenty-nine levels of Ti to Cu, nearly all in tetrahedral semiconductors, were 0.2 eV from measured ones on average, but both in gaps of over 3.5 eV were 0.8 too high; formation energies were 0.5 eV off for Schottky and Frenkel pairs, nearly all in halides, and a like calculation of neutral oxygen vacancies was 0.8 eV off."}, "notes": ["Charges from +2 to −4 were calculated, in a supercell of 66 atoms whose images lie 10.0 Å apart. There, at one mean-value k-point, away from Γ, VASP relaxed 36 defect structures with PBEsol, and then, with r²SCAN, the best at each charge that the defect held. A relaxation stops, often at its first step in the second functional, once it is predicted to gain under 4 meV more in the first or 8 meV in the second, and that gain is counted. One that runs out of steps may have up to 50 meV left. The size correction (after Kumagai and Oba) uses a static permittivity of 7.7 to 9.7 by axis.", "Only the nearest neighbours are listed, so longer bonds may be left out.", "The remaining notes are on the crystal's structure and ground state.", "The gap in r²SCAN is typically 20 to 30% too narrow, by our tests."], "caution": "Some of these results are doubtful; see the notes after them.", "structure": {"cell": {"a": 5.297, "c": 17.456}, "sites": [["K", "6c", 0, 0, 0.21], ["Zr", "3a", 0, 0, 0], ["B", "6c", 0, 0, 0.404], ["O", "18h", 0.15, 0.85, 0.5955]], "relaxed_in": "r²SCAN", "starting_structure": "a measured one from the Crystallography Open Database"}, "values": {"stable_charges": null, "transition_levels": null, "formation_energy_with_fermi_level_at_valence_band_top_eV": null, "formation_energy_with_fermi_level_in_mid_gap_eV": null}, "ground_state": {"method": "r²SCAN", "program": "our DFT code", "energy_above_hull_meV_per_atom": 0, "magnetic_order": "none"}, "notes_on_the_results": {"notes": ["The band edges are HSE06's, by our DFT code, 5.3 eV apart. Aligned by the mean electrostatic potential, HSE06's valence-band top lies 0.81 eV below r²SCAN's, and its conduction-band bottom 0.35 eV above r²SCAN's, whose gap is 4.13 eV with the supercell's settings. Unless it is said below, a deep level stays put while those edges move, so its depth changes by that edge's shift.", "The defect's levels aren't settled, since at a charge of −3 and −4 a run didn't finish or didn't settle.", "The study goes on without counting those runs of the defect, so none of the numbers below is settled. As the Fermi level rises through the gap, the defect's charge goes from +1 to 0, then −1, then −2. (+1/0) lies 0.62 eV above the valence-band top and 4.68 eV below the conduction-band bottom. (0/−1) lies 1.19 eV above the valence-band top and 4.11 eV below the conduction-band bottom. (−1/−2) lies 2.01 eV above the valence-band top and 3.29 eV below the conduction-band bottom.", "At a charge of −2, with two unpaired electrons and 88% of the atoms' spin on one Ni, it has 6 O at 2.12 Å, where Zr had 6 O at 2.09 Å. At a charge of −1, with three unpaired electrons and 68% of the atoms' spin on one Ni, it has 6 O at 2.01 to 2.08 Å, where Zr had 6 O at 2.09 Å. At a charge of 0, with four unpaired electrons and 51% of the atoms' spin on one Ni, it has 6 O at 2.01 to 2.07 Å, where Zr had 6 O at 2.09 Å. At a charge of +1, with five unpaired electrons and 42% of the atoms' spin on one Ni, it has 6 O at 2.02 Å, where Zr had 6 O at 2.09 Å.", "Formation energy, not settled: 1.01 eV with the Fermi level in mid-gap (2.49 eV at the valence-band top and −4.29 eV at the conduction-band bottom), under the conditions of growth that favour the defect most, with chemical potentials, counted from the elements at 0 K, of −1.23 eV for Ni and −9.38 eV for Zr, in equilibrium with O₂ gas at 1000 K and 1 bar, solid KBO₂ from the Materials Project and solid NiO from the Materials Project. Where the energy is below zero, the defect would form until it had moved the Fermi level.", "At a charge of −1 the defect can capture an electron from the conduction-band bottom, which frees 3.29 eV. Its luminescence isn't settled, since its levels aren't, so these numbers are only for information. The atoms then move, by 1.4 amu^½ Å in mass-weighted distance, and give 0.79 eV to phonons, so the emission peaks at 2.50 eV. Of that relaxation, 0.43 eV is the correction for the cell's size, mostly for the ions' polarisation beyond it. The motion and its forces are only those within the cell. By the forces that set off that motion, the phonons' mean energy is 109 meV, and so the Huang–Rhys factor is 7.3. That makes the band 0.69 eV wide at half its height in the cold, and 0.70 eV at 300 K. The two states' parabolas cross 2.0 eV up, which is the classical barrier to capture without light. Any error in HSE06's gap passes into these energies.", "At a charge of −3 and −4 at least one starting structure didn't settle, or rearranged the whole cell, and is left out. Where Ni has a partly filled d or f shell, its levels are less sure, since r²SCAN misplaces such a shell."]}, "run_times": {"this_property": ["Our DFT code, r²SCAN single point (11 atoms, 108 k-points): 6 s on 4 vCPUs (Intel Xeon).", "Our DFT code, HSE06 single point with band energies (11 atoms, 50 k-points, bands at 1 k-point): 9 s on 16 vCPUs (AMD EPYC).", "Our DFT code, r²SCAN single point with band energies (11 atoms, 196 k-points, bands at 4 k-points): 6 s on 4 vCPUs (Intel Xeon).", "Our DFT code, r²SCAN DFPT Γ-point phonons, permittivity and Born charges with their ground state (11 atoms, 108 k-points, further k-points of its own for the field's response): 14 s on 16 vCPUs (Intel Xeon).", "pydefect, finite-size charge corrections, 40 runs: 2 to 5 s each on 4 vCPUs, summing to 1.7 min.", "Its runs, timed or not, include those on the perfect crystal, and any on an element, but not those behind its hull of competing phases."]}}